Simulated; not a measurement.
{"formula": "GdHBrCl", "space_group": "P-6m2", "property": "band gap", "method": {"name": "HSE06, without phonons or spin–orbit coupling", "program": "dft", "known_error": "In our tests on ten ionic halides to which it gave 4 to 6 eV, HSE06 was 1.1 to 2.6 eV narrower than the measured band gap."}, "notes": ["Whether the gap is direct is judged in the zone of the magnetic cell, which is twice as large as the crystal's primitive cell and folds its bands.", "HSE06 with spin–orbit coupling isn't set up here for magnets.", "The remaining notes are on the crystal's structure and ground state.", "r²SCAN+rVV10 can choose the wrong magnetic order, or give one to a crystal that really has none."], "values": {"band_gap_eV": 4.9, "gap_type": "direct", "least_direct_gap_eV": 4.9, "band_gap_with_spin_orbit_eV": null}, "structure": {"cell": {"a": 3.823, "c": 13.455}, "sites": [["Gd", "1a", 0, 0, 0], ["Gd", "1b", 0, 0, 0.5], ["H", "1c", "1/3", "2/3", 0], ["H", "1f", "2/3", "1/3", 0.5], ["Br", "2h", "1/3", "2/3", 0.3564], ["Cl", "2i", "2/3", "1/3", 0.1297]], "relaxed_in": "r²SCAN+rVV10", "starting_structure": "a calculated one from the Open Quantum Materials Database"}, "ground_state": {"method": "r²SCAN+rVV10", "program": "dft", "energy_above_hull_meV_per_atom": 1, "band_gap_eV": 3.32, "magnetic_order": "antiferromagnetic"}, "run_times": {"this_property": ["HSE06 single point with band energies (16 atoms, 20 k-points, bands at 7 k-points, spin-polarised): 24 s on 16 vCPUs (AMD EPYC)."]}}